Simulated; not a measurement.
{"formula": "DyRhGe", "space_group": "Pnma", "property": "optical response and colour of a metal", "method": {"name": "r²SCAN", "program": "our DFT code", "known_error": "In our tests on 21 metals, its reflectance near 633 nm missed the measured one by 4 percentage points in the median, but by 19 to 28 in copper, TiN and AuAl₂, and in an earlier test by 38 in VN."}, "notes": ["The spectrum is that of independent particles, without local fields or spin–orbit coupling. The free electrons' damping isn't calculated, but taken as 0.1 eV. The transitions between bands are smeared by 0.1 eV, and their lifetimes, which would smooth peaks and dips, are left out.", "A reflectance is a flat surface's at normal incidence, and the colour is that of its mirror reflection in daylight. They and ε are means over polarisations. The film is free-standing and has that mean ε, and the sunlight is AM1.5G. The sphere is far smaller than the wavelength, and a value for a range is a mean over photon energy. The dip is the lowest clear local minimum from 390 to 750 nm, and its place is only rough.", "The 4f electrons of Dy are held in the core, so every transition from or to them is missing.", "The lowest plasmon is taken as the first energy at which ε₁ rises through zero with an ε₂ under 2, or under 5 if that zero is sharp. The strongest peak of energy loss can lie far higher. Over 8 eV ε₁ often grazes zero, so the plasmon can be many eV wide, and another zero could have counted. Its energy hasn't been tested against measurement.", "The remaining notes are on the crystal's structure and ground state.", "Dy is calculated as trivalent, with its 4f electrons held in the core, so their moment and levels are left out. Its PAW file is pslibrary's, regenerated with an added f projector that was set by agreement with VASP."], "values": {"unscreened_plasma_energy_of_free_electrons_eV": 3.08, "least_unscreened_plasma_energy_over_polarisations_eV": 2.66, "polarisation_of_plasmon_and_onset": "along b", "lowest_plasmon_eV": 16.21, "interband_onset_eV": null, "reflectance_percent": {"450 nm": 43, "550 nm": 47, "633 nm": 43, "650 nm": 42}, "permittivity_at_633_nm": {"ε1": 6.2, "ε2": 14}, "dip_in_reflectance": {"wavelength_nm": 650, "reflectance_percent": 42}, "interband_ε2": {"0.5 eV": 36, "0.75 eV": 34, "1 eV": 31, "1.25 eV": 23, "1.5 eV": 18, "2 eV": 15, "3 eV": 12, "5 eV": 8.3}, "colour_CIELAB": {"L*": 73, "a*": -2, "b*": 3, "C*": 3}, "sunlight_absorbed_by_an_opaque_piece_percent": 50, "daylight_through_a_10_nm_film_percent": 29, "width_of_hyperbolic_range_eV": 0.0, "absorption_of_a_small_sphere_in_water_um2_per_um3": {"400 to 700 nm": 15, "700 to 1350 nm": 6.7}, "mean_interband_ε2_from_800_to_2500_nm": 28}, "structure": {"cell": {"a": 6.914, "b": 4.294, "c": 7.5}, "sites": [["Dy", "4c", 0.001, 0.25, 0.1961], ["Rh", "4c", 0.1547, 0.25, 0.5685], ["Ge", "4c", 0.2896, 0.25, 0.8961]], "relaxed_in": "r²SCAN", "starting_structure": "a calculated one from the Materials Project"}, "ground_state": {"method": "r²SCAN", "program": "our DFT code", "energy_above_hull_meV_per_atom": 0, "magnetic_order_without_4f_moments": "none"}, "notes_on_the_results": {"notes": ["The free electrons' plasma energy is 3.08 eV (2.7 along a, 3.6 along b and 2.9 along c). The plasmon is given for light polarised along b, where the crystal conducts best. That polarisation's ε₁ first rises through zero at 0.66 eV, but with an ε₂ of 25 that is too damped to count as a plasmon. The lowest zero that is sharp, or has little loss, is the plasmon at 16.21 eV.", "For light polarised along b, the ε₂ of the transitions between bands is already over 1 at 0.3 eV, the lowest energy that is looked at, so no onset is given. A clear window, in which it stays under 1 just above the plasmon, is looked for only where the plasmon lies under 5 eV.", "At 633 nm, depending on the polarisation, it reflects 41% along a, 44% along b and 44% along c, a contrast of 3 points.", "The absorption of a small sphere of it in water has no strong, clear peak between 0.5 and 5 eV, but rises to 49 μm² per μm³ by 5 eV. The sphere's plasmon needs ε₁ near −3.5 and a small ε₂.", "From 5.39 eV to 6.40 eV, ε₁ is negative for one polarisation and positive for another, and that is the widest of several such stretches. But to count as hyperbolic it has to be larger in size than ε₂ in both, and no such range is 0.05 eV wide. Within that stretch it comes nearest at 5.74 eV, where ε is −0.65 + 7.9i along a, 0.86 + 9.6i along b and −0.20 + 7.4i along c."]}, "run_times": {"this_property": ["Our DFT code, r²SCAN single point with independent-particle optics (12 atoms, 280 k-points, 105 empty bands): 33 min on 4 vCPUs (AMD EPYC)."]}}